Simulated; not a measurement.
{"formula": "Sr2SmCu2NbO8", "space_group": "I4/mcm", "property": "magnetic ground state among collinear orders", "method": {"name": "r²SCAN+U (U = 3 eV on Cu)", "program": "our DFT code", "known_error": "It can choose the wrong order, or give one to a crystal that really has none, and on three antiferromagnets of divalent Cu in our tests, r²SCAN with a U made the strongest coupling 1.3 to 1.9 times the measured one. Its competing phases and elements may have used one too. Put on one zero, their energies agreed within 0.13 meV per atom in nine of ten, but about one magnetic run in fifty ended in another state."}, "notes": ["The moments are spins alone, and a site's is that within a sphere whose radius is about 0.4 of its atom's shortest bond.", "Sm is calculated as trivalent, with its 4f electrons held in the core, so their moment and levels are left out. Its PAW file is pslibrary's, regenerated with an added f projector that was set by agreement with VASP.", "Sm's empty 4f level may really lie below the conduction band, and narrow the gap.", "In our tests on ten oxides and oxychlorides of divalent Cu, the gap in r²SCAN with a U missed measured ones by 0.4 eV on average, and was from 1.0 too narrow to 0.4 too wide."], "caution": "Some of these results are doubtful; see the notes after them.", "values": {"magnetic_order_without_4f_moments": "antiferromagnetic", "kind_of_order_is_decided_in_this_method": true, "net_moment_without_4f_moments_μB_per_formula_unit": 0.0, "site_moments_without_4f_moments_μB": {"Cu": [0.6, -0.6]}, "list_of_orders": [{"order": "the ground state's order (spins opposed in all of the Cu–Cu pairs at 3.38 Å, all at 3.88 Å and none at 8.30 Å)", "energy_meV_per_magnetic_atom": -171}, {"order": "spins opposed in none of the Cu–Cu pairs at 3.38 Å, all at 3.88 Å and all at 8.30 Å", "energy_meV_per_magnetic_atom": -167}, {"order": "spins opposed in none of the Cu–Cu pairs at 3.38 Å, all at 3.88 Å and none at 8.30 Å", "energy_meV_per_magnetic_atom": -167}, {"order": "spins opposed in none of the Cu–Cu pairs at 3.38 Å, half at 3.88 Å and none at 8.30 Å", "energy_meV_per_magnetic_atom": -87}, {"order": "parallel spins", "energy_meV_per_magnetic_atom": 0}]}, "structure": {"cell": {"a": 5.478, "c": 23.345}, "sites": [["Sr", "8g", 0, 0.5, 0.0997], ["Sm", "4b", 0, 0.5, 0.25], ["Cu", "8f", 0, 0, 0.1785], ["Nb", "4c", 0, 0, 0], ["O", "8f", 0, 0, 0.0834], ["O", "8h", 0.1845, 0.6845, 0], ["O", "16l", 0.247, 0.747, 0.3142]], "relaxed_in": "r²SCAN+U (U = 3 eV on Cu)", "starting_structure": "a calculated one from the Materials Project"}, "ground_state": {"method": "r²SCAN+U", "program": "our DFT code", "energy_above_hull_meV_per_atom": 0}, "notes_on_the_results": {"notes": ["By their coarse meshes of k-points, the list's energies can be several meV off.", "Spins are opposed in all of the Cu–Cu pairs at 3.34 Å and in all at 3.87 Å. The pairs that O bridges at over 140° are Cu–O–Cu at 3.87 Å (170°), all opposed.", "This is the lowest state found from 13 collinear starts. The list's distances and energies, per Cu, are from rougher runs with fewer k-points, on the structure relaxed from parallel spins. With the two compared states relaxed and with the full k-points, this state lies 177 meV per Cu below parallel spins. The list leaves out further states, from −3.3 up. In the list, the state at 0 is a metal.", "The electrons with a U may settle in several states, and this is the lowest that a search found in this cell."]}}